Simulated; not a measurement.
{"formula": "ScTa2Fe9", "space_group": "R-3m", "property": "orbital make-up of the electronic states", "method": {"name": "r²SCAN, with Löwdin's projections of the states", "program": "our DFT code", "known_error": "In our tests on 61 crystals, our DFT code and VASP agreed within 0.05 eV on a centre and 1 point on a share nine times in ten, but another choice of orbitals often changes a share by 10 to 60% of itself, and typically moves a centre by 0.1 eV, or by 0.3 for an early metal's d and 0.7 for a metal's p."}, "notes": ["Our DFT code projects the states on free atoms' orbitals, made orthogonal by Löwdin's method, and our own script averages over energy, so counts and shares are approximate.", "A shell's centre is the mean energy of the middle 80% of its filled states, over all its element's atoms, and its marks are the means around their 10% and 90% points. Its count includes its share of the bonds, so a formally empty shell has one too.", "Energies are from the Fermi level, and states are counted down to −12 eV, or −17 for Sc 3d and Ta 5d. A shell may have gaps between its marks, so its centre is a mean and needn't be a level. Weight in a distant band can pull a mark far out, and the centre too.", "Densities of states are of both spins, and are converged to about 5%, except beside narrow peaks and in dips. Those at the Fermi level are averaged over about 0.1 eV, so beside a steep edge they take in its tail.", "The rest of the states lies in shells that aren't named, such as most elements' outer s, or in no orbital, as between the atoms. Most metals' empty p shells aren't projected on, so their neighbours' counts and shares take in part of that weight.", "The d shell of Sc is wide enough to take in part of the neighbours' states, so its weight in the filled states and at the Fermi level can be too high.", "These states are calculated without spin–orbit coupling, which would split Ta 5d.", "The remaining notes are on the crystal's structure and ground state.", "r²SCAN puts the magnetic metals Cr, Fe and Co too low in energy beside many of their compounds, so one that has been made can seem unstable, most of all where that element is among its competing phases.", "r²SCAN can give a metal moments that are too large, or that the real one lacks, and can choose the wrong order."], "values": {"filled_shells": {"Sc 3d": {"electrons_per_atom": 1.9, "centre_eV": -2.06, "lower_mark_eV": -4.5, "upper_mark_eV": -0.6}, "Ta 5d": {"electrons_per_atom": 4.0, "centre_eV": -2.74, "lower_mark_eV": -4.9, "upper_mark_eV": -0.8}, "Fe 3d": {"electrons_per_atom": 6.8, "centre_eV": -2.55, "lower_mark_eV": -4.5, "upper_mark_eV": -0.9}}, "states_at_the_fermi_level_per_eV_per_atom": 0.47, "mean_states_per_eV_per_atom_in_ranges_from_the_fermi_level": {"−1.5 to 0 eV": 1.08, "−0.3 to 0 eV": 0.48, "0 to 0.3 eV": 0.61, "0 to 1.5 eV": 0.88}, "shares_at_the_fermi_level_percent": {"Fe 3d": 54, "Ta 5d": 25, "Sc 3d": 4, "the rest": 17}, "states_at_the_fermi_level_per_eV_per_atom_of_its_element": {"Sc 3d": 0.23, "Ta 5d": 0.7, "Fe 3d": 0.33}}, "structure": {"cell": {"a": 4.872, "c": 23.591}, "sites": [["Sc", "3a", 0, 0, 0], ["Ta", "6c", 0, 0, 0.1434], ["Fe", "3b", 0, 0, 0.5], ["Fe", "6c", 0, 0, 0.3333], ["Fe", "18h", 0.1652, 0.8348, 0.248]], "relaxed_in": "r²SCAN", "starting_structure": "a calculated one from the Alexandria database"}, "ground_state": {"method": "r²SCAN", "program": "our DFT code", "energy_above_hull_meV_per_atom": 29, "magnetic_order": "ferrimagnetic"}, "notes_on_the_results": {"notes": ["Within 1.5 eV of the Fermi level the density of states, per eV and atom and averaged over about 0.1 eV, is highest (1.69) at the lower end of that range. Within 1.5 eV of the Fermi level it is lowest (0.47) at −0.05 eV."]}, "run_times": {"this_property": ["Our DFT code, r²SCAN single point with density of states (12 atoms, 9×9×9 k-mesh, 16×16×16 k-mesh for the density of states, spin-polarised): 96 s on 16 vCPUs (AMD EPYC)."]}}